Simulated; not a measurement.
{"formula": "BaGaB4O8(OH)·H2O", "space_group": "P-1", "property": "band gap", "method": {"name": "HSE06, without phonons or spin–orbit coupling, but for the values that name the coupling", "program": "dft"}, "values": {"band_gap_eV": 6.84, "gap_type": "direct", "valence_top_at": "Γ", "conduction_bottom_at": "Γ", "least_direct_gap_eV": 6.84, "band_gap_with_spin_orbit_eV": 6.84}, "structure": {"cell": {"a": 7.093, "b": 7.145, "c": 9.865, "alpha": 106.93, "beta": 91.07, "gamma": 119.22}, "sites": [["Ba", "2i", 0.0791, 0.2935, 0.2065], ["Ga", "2i", 0.3918, 0.9098, 0.1185], ["H", "2i", 0.142, 0.33, 0.5281], ["H", "2i", 0.1519, 0.1062, 0.4703], ["H", "2i", 0.3786, 0.8253, 0.4042], ["B", "2i", 0.0633, 0.2513, 0.8556], ["B", "2i", 0.2996, 0.6002, 0.7942], ["B", "2i", 0.3745, 0.7619, 0.5902], ["B", "2i", 0.4423, 0.3664, 0.8455], ["O", "2i", 0.0895, 0.4311, 0.8207], ["O", "2i", 0.086, 0.1854, 0.4459], ["O", "2i", 0.1179, 0.8904, 0.1025], ["O", "2i", 0.2334, 0.2042, 0.856], ["O", "2i", 0.2477, 0.5944, 0.6471], ["O", "2i", 0.3166, 0.6969, 0.4422], ["O", "2i", 0.3664, 0.8247, 0.8987], ["O", "2i", 0.3789, 0.6434, 0.1197], ["O", "2i", 0.461, 0.028, 0.3281], ["O", "2i", 0.4703, 0.5429, 0.8036]], "relaxed_in": "r²SCAN", "starting_structure": "a measured one from the Crystallography Open Database"}, "ground_state": {"method": "r²SCAN", "program": "dft", "energy_above_hull_meV_per_atom": 1, "band_gap_eV": 5.68, "magnetic_order": "none"}, "notes_on_the_results": {"notes": ["Spin–orbit coupling doesn't change the gap in r²SCAN on this structure, and so is taken not to change HSE06's."], "on_the_method": {"known_error": "In our tests on 19 crystals other than halides to which it gave over 6 eV, HSE06 missed the measured gap, mostly an edge of absorption, by 0.65 eV on average, and was usually too narrow."}}, "run_times": {"this_property": ["HSE06 single point with band energies (38 atoms, 18 k-points, bands at 6 k-points): 28 s on 16 vCPUs (AMD EPYC).", "r²SCAN+SOC single point with band energies (38 atoms, 32 k-points, with a search for the band edges over many further k-points): 27 s on 16 vCPUs (AMD EPYC).", "Together these used 15 vCPU-minutes.", "Of these, the runs added for a study of the band edges with spin–orbit coupling (methods run: r²SCAN+SOC) used 7.2 vCPU-minutes.", "A calculation may also rest on runs that weren't added for it."]}}